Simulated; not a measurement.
{"formula": "Ti3NbC2As2", "space_group": "P3m1", "property": "Bader charges", "method": {"name": "r²SCAN, with Bader's analysis of the density", "program": "our DFT code", "known_error": "In our tests on over 100 crystals, our DFT code's and VASP's mean charges of an element differed by 0.01 e in the median, and by about 0.3 e at most, in perchlorates, where our DFT code's match a calculation with all the electrons."}, "notes": ["Sites are numbered by element in the order of the structure's list, and are given only where an element's atoms differ by 0.05 e or more.", "A Bader charge is not an oxidation state: in a salt it's usually smaller, and in an alloy it also counts how the atoms share the space.", "Our own script averages the atoms' charges, and gives any maximum of the density on a bond between two like atoms of a non-metal or metalloid to those atoms.", "Electrons between the atoms, as in an electride, count as an atom's unless the density has a maximum there."], "values": {"mean_charges_e": {"Ti": 1.6, "Nb": 1.5, "C": -1.97, "As": -1.18}, "charges_of_unlike_sites_e": {"C1": -2.01, "C2": -1.93}, "mean_basin_volumes_Å3": {"Ti": 9.0, "Nb": 12.5, "C": 13.4, "As": 20.9}}, "structure": {"cell": {"a": 3.245, "c": 11.867}, "sites": [["Ti", "1a", 0, 0, 0], ["Ti", "1a", 0, 0, 0.3052], ["Ti", "1b", "1/3", "2/3", 0.4958], ["Nb", "1b", "1/3", "2/3", 0.8064], ["C", "1c", "2/3", "1/3", 0.4003], ["C", "1c", "2/3", "1/3", 0.9079], ["As", "1a", 0, 0, 0.6486], ["As", "1b", "1/3", "2/3", 0.153]], "relaxed_in": "r²SCAN", "starting_structure": "a calculated one from the Open Quantum Materials Database"}, "ground_state": {"method": "r²SCAN", "program": "our DFT code", "energy_above_hull_meV_per_atom": 11, "magnetic_order": "none"}, "run_times": {"this_property": ["Our DFT code, r²SCAN single point with Bader charges (8 atoms, 972 k-points): 33 s on 4 vCPUs (AMD EPYC)."]}}